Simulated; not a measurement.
{"formula": "NbPtTe5", "space_group": "Cmcm", "property": "optical response and colour of a metal", "method": {"name": "r²SCAN+rVV10", "program": "dft", "known_error": "In our tests on 21 metals, its reflectance near 633 nm missed the measured one by 4 percentage points in the median, but by 19 to 28 in copper, TiN and AuAl₂, and in an earlier test by 38 in VN."}, "notes": ["The spectrum is that of independent particles, without local fields or spin–orbit coupling. The free electrons' damping isn't calculated, but taken as 0.1 eV. The transitions between bands are smeared by 0.1 eV, and their lifetimes, which would smooth peaks and dips, are left out.", "A reflectance is a flat surface's at normal incidence, and the colour is that of its mirror reflection in daylight. They and ε are means over polarisations. The film is free-standing and has that mean ε, and the sunlight is AM1.5G. The sphere is far smaller than the wavelength, and a value for a range is a mean over photon energy. The dip is the lowest clear local minimum from 390 to 750 nm, and its place is only rough.", "Local fields would change ε most for light polarised perpendicular to its layers.", "The lowest plasmon is taken as the first energy at which ε₁ rises through zero with an ε₂ under 2, or under 5 if that zero is sharp. The strongest peak of energy loss can lie far higher. Over 8 eV ε₁ often grazes zero, so the plasmon can be many eV wide, and another zero could have counted. Its energy hasn't been tested against measurement."], "values": {"unscreened_plasma_energy_of_free_electrons_eV": 3.03, "least_unscreened_plasma_energy_over_polarisations_eV": 0.94, "polarisation_of_plasmon_and_onset": "along a", "lowest_plasmon_eV": 18.08, "interband_onset_eV": null, "reflectance_percent": {"450 nm": 42, "550 nm": 45, "633 nm": 43, "650 nm": 44}, "permittivity_at_633_nm": {"ε1": 5.4, "ε2": 13}, "dip_in_reflectance": {"wavelength_nm": 460, "reflectance_percent": 42}, "interband_ε2": {"0.5 eV": 31, "0.75 eV": 26, "1 eV": 23, "1.25 eV": 23, "1.5 eV": 14, "2 eV": 13, "3 eV": 13, "5 eV": 7.4}, "colour_CIELAB": {"L*": 72, "a*": -2, "b*": 1, "C*": 2}, "sunlight_absorbed_by_an_opaque_piece_percent": 52, "daylight_through_a_10_nm_film_percent": 32, "width_of_hyperbolic_range_eV": 0.41, "absorption_of_a_small_sphere_in_water_um2_per_um3": {"400 to 700 nm": 13, "700 to 1350 nm": 5.7}, "mean_interband_ε2_from_800_to_2500_nm": 23}, "structure": {"cell": {"a": 3.748, "b": 13.556, "c": 15.494}, "sites": [["Pt", "4a", 0, 0, 0], ["Nb", "4c", 0, 0.4907, 0.25], ["Te", "4c", 0, 0.8332, 0.25], ["Te", "8f", 0, 0.1015, 0.1478], ["Te", "8f", 0, 0.3915, 0.0807]], "relaxed_in": "r²SCAN+rVV10", "starting_structure": "a calculated one, made by putting other elements into a structure from the Materials Project or the Crystallography Open Database and relaxing it with the learned potential PET-OMat"}, "ground_state": {"method": "r²SCAN+rVV10", "program": "dft", "energy_above_hull_meV_per_atom": 0, "magnetic_order": "none"}, "notes_on_the_results": {"notes": ["The free electrons' plasma energy is 3.03 eV (4.1 along a, 0.9 along b and 3.1 along c). The plasmon is given for light polarised along a, where the crystal conducts best. That polarisation's ε₁ first rises through zero at 1.09 eV, but with an ε₂ of 18 that is too damped to count as a plasmon. The lowest zero that is sharp, or has little loss, is the plasmon at 18.08 eV.", "For light polarised along a, the ε₂ of the transitions between bands is already over 1 at 0.3 eV, the lowest energy that is looked at, so no onset is given. A clear window, in which it stays under 1 just above the plasmon, is looked for only where the plasmon lies under 5 eV.", "At 633 nm, by axis, ε is 7.2 + 17i along a, 10 + 6.8i along b and −1.5 + 14i along c. Depending on the polarisation, it reflects 46% along a, 33% along b and 50% along c, a contrast of 17 points.", "The absorption of a small sphere of it in water has no strong, clear peak between 0.5 and 5 eV, but rises to 66 μm² per μm³ by 5 eV. The sphere's plasmon needs ε₁ near −3.5 and a small ε₂.", "From 0.3 eV, the lowest energy that is looked at, to 0.71 eV the crystal is hyperbolic: ε₁ is negative for one polarisation and positive for another, and in both larger in size than ε₂. The loss matters least at 0.48 eV, where ε is −67 + 48i along a, 15 + 8.8i along b and 5.5 + 61i along c. Its upper end is set by the negative ε₁, and just beyond it ε is −21 + 21i along a."]}, "run_times": {"this_property": ["r²SCAN+rVV10 single point with independent-particle optics (14 atoms, 225 k-points, 239 bands, k·p interpolation between the k-points): 98 s on 16 vCPUs (AMD EPYC)."]}}